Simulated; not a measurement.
{"formula": "Ba2PdF6", "space_group": "Cmce", "property": "Seebeck coefficient against doping and temperature", "of": {"carriers": "holes"}, "method": {"name": "Boltzmann equation at a constant relaxation time, on HSE06's bands with spin–orbit coupling, as our own script fitted them to its levels and r²SCAN's", "program": "The DFT code and BoltzTraP2 26.3.1", "known_error": "In our only tests with gaps over 1 eV in r²SCAN, on three oxides and TiCoSb, whose gaps reach 2.2 eV, it fell short of all 14 measured coefficients, typically by a third. Our checks add no k-points between the lines that a note describes, so a value can occasionally be off by several times what they show, above all where many bands cross near an edge, as in a supercell."}, "notes": ["Each mass is that of one parabolic band with as many holes and the same conductivity or Seebeck coefficient.", "While one sign of carrier conducts, the coefficient depends on how the relaxation time changes with energy, and not on its length. The second set of values has scattering in proportion to the density of states, which in doped crystals missed measurements by more, nearly always falling short, and sometimes had the wrong sign.", "Doping only moves the Fermi level in the static crystal's bands, which is crude at 10²¹ per cm³. Phonon drag and polarons are left out, and whether the crystal can be so doped or so heated isn't calculated.", "The remaining notes are on the crystal's structure and ground state.", "In our tests on compounds of Rh, Ir, Pd, Pt or Au with oxygen or a halogen, the gap in r²SCAN was typically 30 to 50% narrower than HSE06's, which may itself be too wide."], "caution": "Some of these results are doubtful; see the notes after them.", "values": {"net_doping_per_cm3": [1e+18, 1e+19, 1e+20, 1e+21], "seebeck_coefficient_microvolt_per_K": {"300 K": [800, 602, 403, 198], "600 K": [806, 608, 409, 204], "900 K": [810, 612, 413, 208]}, "seebeck_coefficient_with_scattering_by_density_of_states_microvolt_per_K": {"300 K": [786, 588, 389, 188], "600 K": [801, 602, 403, 199], "900 K": [807, 608, 409, 205]}, "seebeck_coefficient_by_axis_microvolt_per_K": {"a": {"300 K": [null, null, null, null], "600 K": [null, null, null, null], "900 K": [null, null, null, null]}, "b": {"300 K": [799, 601, 402, 197], "600 K": [805, 607, 408, 203], "900 K": [810, 611, 412, 207]}, "c": {"300 K": [801, 602, 403, 199], "600 K": [807, 609, 410, 205], "900 K": [811, 612, 414, 209]}}, "conductivity_over_relaxation_time_1e18_per_ohm_m_s": {"300 K": [0.0009, 0.009, 0.089, 0.83], "600 K": [0.00048, 0.0048, 0.048, 0.44], "900 K": [0.00032, 0.0032, 0.032, 0.29]}, "conductivity_over_relaxation_time_by_axis_1e18_per_ohm_m_s": {"a": {"300 K": [null, null, null, null], "600 K": [null, null, null, null], "900 K": [null, null, null, null]}, "b": {"300 K": [0.0014, 0.014, 0.14, 1.3], "600 K": [0.00076, 0.0076, 0.076, 0.7], "900 K": [0.0005, 0.005, 0.05, 0.46]}, "c": {"300 K": [0.0013, 0.013, 0.12, 1.2], "600 K": [0.00068, 0.0068, 0.067, 0.62], "900 K": [0.00045, 0.0045, 0.045, 0.42]}}, "fermi_level_below_the_valence_band_top_eV": {"300 K": [-0.2, -0.14, -0.08, -0.02], "600 K": [-0.44, -0.32, -0.2, -0.08], "900 K": [-0.68, -0.51, -0.33, -0.14]}, "conductivity_mass_in_electron_masses": {"300 K": [31, 31, 32, 34], "600 K": [58, 58, 59, 64], "900 K": [88, 88, 88, 96]}, "seebeck_mass_in_electron_masses": {"300 K": [11, 11, 11, 9.5], "600 K": [5.6, 5.6, 5.6, 5.0], "900 K": [3.9, 3.9, 3.8, 3.4]}, "highest_power_factor_over_relaxation_time_1e10_W_per_m_K2_s": {"300 K": 3.3, "600 K": 1.8, "900 K": 1.3}, "doping_at_that_power_factor_per_cm3": {"300 K": 1e+21, "600 K": 1e+21, "900 K": 1e+21}, "seebeck_coefficient_at_that_power_factor_microvolt_per_K": {"300 K": 198, "600 K": 204, "900 K": 208}, "gap_of_these_bands_eV": 4.06}, "structure": {"cell": {"a": 17.09, "b": 6.199, "c": 6.193}, "sites": [["Ba", "8d", 0.3396, 0, 0], ["Pd", "4a", 0, 0, 0], ["F", "8e", 0.25, 0.244, 0.25], ["F", "16g", 0.0825, 0.1581, 0.8416]], "relaxed_in": "r²SCAN", "starting_structure": "a measured one from the Crystallography Open Database"}, "ground_state": {"method": "r²SCAN", "program": "dft", "energy_above_hull_meV_per_atom": 0, "magnetic_order": "none"}, "notes_on_the_results": {"notes": ["The holes are so heavy that they may hop rather than move in bands, which the calculation assumes.", "The bands are r²SCAN's, corrected by a fit to HSE06's own levels at 32 k-points. Near the edges the fit misses a point that is left out of it by about 1 meV, on average.", "The bands have a gap of 4.06 eV, against a gap of 2.15 eV in r²SCAN with spin–orbit coupling.", "Within 0.3 eV of their top, the valence bands have maxima at the zone-boundary point k = (1, 0, 0) (one valley), at the zone-boundary point k = (0.5, 0.5, 0.5) (one valley, 0.02 eV lower) and at Γ (one valley, 0.06 eV lower). Here k is in the reciprocal axes of the conventional cell. Valleys with a barrier of under 15 meV between them count as one. Where two bands cross, the interpolation can make the crossing look like a valley.", "The sums count the calculated bands' states within 1.2 eV of the band edges, with BoltzTraP2's limit on the Fermi function's argument (fd._FD_XMAX) set to 60. For the second set, our script finds the mean squared velocity at each energy in bins of 0.005 meV, on up to eight randomly shifted k-meshes.", "BoltzTraP2 interpolated the bands from 96 k-points that symmetry leaves distinct, and misses further points near the edges by about 1 meV. The crystal's lattice planes lie up to 8.5 Å apart, so each k-point near a band edge was put on a line of 16 across the zone, at right angles to those planes. As a check, the sums were repeated with lines of half as many, and with a Fourier series that is smoother from one line to the next, each time with other random shifts. That changes the given tables of Seebeck coefficients and conductivities by 3% or less, with a coefficient's size taken as at least 86 μV/K and at most 500. The values along an axis are null wherever it conducts under 2% as well as the best, since the fit's errors of a few meV can exceed the bands' own dispersion along it.", "The values without an axis are for grains of all orientations side by side. It can conduct under 5% as well along a as it does at best, so the coefficient there is of little use.", "The highest power factor is sought among the dopings of 10¹⁷ to 10²¹ per cm³ that give the coefficient the carriers' own sign, and leave the Fermi level within 0.5 eV of the gap. At 300, 600 and 900 K it is still rising at one of those limits."]}, "run_times": {"this_property": ["r²SCAN+SOC single point with band energies, 5 runs (18 atoms, 36 k-points): from 18 s (bands at 8 k-points) to 39 s (bands at 75 k-points) on 16 vCPUs, summing to 2.3 min.", "Gaussian-process model of a hybrid's correction to the bands, 3 runs: 1 to 2 s each on 4 vCPUs (AMD EPYC), summing to 5 s.", "HSE06+SOC single point with band energies, 3 runs (18 atoms, 15 k-points, light settings): from 99 s to 1.8 min (both of those: bands at 9 k-points) on 32 vCPUs (AMD EPYC), summing to 5.1 min.", "BoltzTraP2, band interpolation and Boltzmann transport, 3 runs (18 atoms, 10 bands): from 10 s to 11 s (both of those: 96 irreducible k-points) on 4 vCPUs (AMD EPYC), summing to 31 s.", "BoltzTraP2, band interpolation and search for valleys (18 atoms, 10 bands, 27 irreducible k-points): 2 s on 4 vCPUs (AMD EPYC).", "Together these used 3.4 vCPU-hours."]}}